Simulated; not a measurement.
{"formula": "MnAl2O4", "space_group": "Fd-3m", "property": "relaxed structure and ground state", "method": {"name": "HSEsol", "program": "dft", "in_general": "The crystal is relaxed with density functional theory in a plane-wave PAW code, using HSEsol, a hybrid of PBEsol with a quarter of exact exchange at short range, with spin. DFT starts from a learned potential's guess (PET-MAD or PET-OMat) where that lies near the starting structure, and from the starting structure too where the guess goes far. A few collinear magnetic orders are tried wherever a moment survives, and the relaxation keeps the starting symmetry unless such an order lowers it. All this is at 0 K, for perfectly ordered crystals, without zero-point energy, spin–orbit coupling, a Hubbard U or long-range dispersion forces. Here r²SCAN relaxes each crystal first and searches its magnetic orders. HSEsol then relaxes it again on a coarser k-mesh, and its energy is corrected to the usual mesh by the change that r²SCAN shows between the two. In HSE06, where we tested it, that leaves an error of about 2 meV per atom in an insulator, and up to 20 in a metal. Where both functionals give a crystal no moments and a gap of over 0.15 eV, and r²SCAN shows that the coarser mesh displaces its structure, that is corrected in the same way.", "caveats": ["HSEsol keeps HSE06's screening length, which HSE06's authors chose partly by its agreement with 13 solids' measured band gaps, and this crystal may have been among them."]}, "values": {"volume_Å3_per_atom": 9.62, "density_g_per_cm3": 4.26, "formation_energy_eV_per_atom": -2.933, "band_gap_eV": 4.6, "least_direct_gap_eV": 4.6, "magnetic_order": "antiferromagnetic", "net_spin_moment_μB_per_formula_unit": 0.0, "largest_atomic_spin_moment_μB": 3.97}, "structure": {"origin_choice": 2, "cell": {"a": 8.138}, "sites": [["Mn", "8a", 0.125, 0.125, 0.125], ["Al", "16d", 0.5, 0.5, 0.5], ["O", "32e", 0.2662, 0.2662, 0.2662]], "relaxed_in": "HSEsol", "starting_structure": "a calculated one from the Materials Project", "before_relaxation": {"space_group": "Fd-3m", "origin_choice": 2, "cell": {"a": 8.187}, "sites": [["Mn", "8a", 0.125, 0.125, 0.125], ["Al", "16d", 0.5, 0.5, 0.5], ["O", "32e", 0.2664, 0.2664, 0.2664]]}}, "notes_on_the_results": {"notes": ["Relaxed MnAl₂O₄: space group Fd-3m, 14 atoms in the primitive cell, 9.62 Å³ per atom, 4.26 g/cm³", "Neighbours: Mn has 4 O at 1.99 Å [MnO₄ tetrahedron]. Al has 6 O at 1.91 Å [AlO₆ octahedron, angles 82 to 98°]. O has 3 Al at 1.91 Å and 1 Mn at 1.99 Å. The shortest Al–Al distance is 2.88 Å, Mn–Al 3.37 Å and Mn–Mn 3.52 Å.", "Formation energy: −2.933 eV per atom, from antiferromagnetic δ-Mn (space group Im-3m, not its usual form), fcc Al (space group Fm-3m) and O₂ molecules.", "Magnetism: antiferromagnetic, with no net moment. Spins are opposed in all of the Mn–Mn pairs at 3.52 Å. The spins form alternating (100) layers, 2.0 Å apart. The moments within atomic spheres, whose radii are about 0.4 of each atom's shortest bond and so grow with it, are Mn ±3.97, O ±0.04 μB. r²SCAN searched the magnetic orders from five collinear starts, and its best with opposed spins was then relaxed in HSEsol, as were parallel spins. In HSEsol it lies 31 meV per Mn below them. In r²SCAN itself, the best order with opposed spins lies 40 meV per Mn below parallel spins.", "r²SCAN had relaxed the crystal to 9.83 Å³ per atom.", "Band gap (HSEsol): 4.60 eV, direct, at Γ. On this structure r²SCAN's gap is 3.29 eV, and direct."]}, "run_times": {"this_calculation": ["r²SCAN single point, 12 runs (spin-polarised): from 4 s (14 atoms, 4×4×4 k-mesh) to 10 s (14 atoms, 7×7×7 k-mesh) on 4 vCPUs, summing to 78 s.", "r²SCAN relaxation (14 atoms, 4×4×4 k-mesh, spin-polarised, 5 steps): 7 s on 4 vCPUs (AMD EPYC).", "HSEsol single point, 4 runs (14 atoms, 3×3×3 k-mesh, spin-polarised): 11 to 37 s each on 16 vCPUs, summing to 97 s.", "PBEsol+U single point, 2 runs (14 atoms, 16 k-points, spin-polarised): 3 to 4 s each on 4 vCPUs (AMD EPYC).", "HSEsol relaxation, 2 runs (14 atoms, 3×3×3 k-mesh, spin-polarised): 3.4 min (4 steps) and 4.4 min (6 steps) on 16 vCPUs (AMD EPYC).", "r²SCAN single point with band energies, 2 runs (14 atoms, 7×7×7 k-mesh, spin-polarised): 11 s (bands at 9 k-points) and 13 s (bands at 32 k-points) on 4 vCPUs (AMD EPYC).", "HSEsol single point with band energies (14 atoms, 4×4×4 k-mesh, bands at 1 k-point, spin-polarised): 18 s on 16 vCPUs (AMD EPYC).", "Together these used 2.7 vCPU-hours."]}}